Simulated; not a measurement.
{"formula": "AgCu2TiS4", "space_group": "I-42m", "property": "plasma frequency and Fermi velocity", "method": {"name": "r²SCAN", "program": "The DFT code and BoltzTraP2 26.3.1", "known_error": "In our tests on 28 metals, its plasma frequencies missed the measured ones by 13% in the median and were mostly too high, most of all in the magnets Fe and FeSn, at 1.7 and 2.6 times the measured."}, "notes": ["BoltzTraP2 interpolated the bands from 301 irreducible k-points. The sums over the Fermi surface are at 300 K, without spin–orbit coupling. The plasma frequency is Drude's, unscreened. All electrons are taken to have one mean free path λ, which isn't calculated. Correlations that make electrons heavier are left out.", "These are the figures of the magnetic order that is given, and can change much with that order."], "caution": "The crystal's structure or ground state is in some doubt; see the notes after the results.", "structure": {"cell": {"a": 5.423, "c": 10.731}, "sites": [["Ag", "2a", 0, 0, 0], ["Cu", "4d", 0, 0.5, 0.25], ["Ti", "2b", 0, 0, 0.5], ["S", "8i", 0.2315, 0.2315, 0.366]], "relaxed_in": "r²SCAN", "starting_structure": "a calculated one from the Alexandria database"}, "values": {"plasma_frequency_eV": 1.57, "rms_fermi_velocity_1e5_m_per_s": 1.62, "resistivity_times_mean_free_path_1e-16_ohm_m2": 35.0, "lowest_plasma_frequency_eV": 1.57, "highest_plasma_frequency_eV": 1.59, "resistivity_times_mean_free_path_along_best_axis_1e-16_ohm_m2": 30.3, "resistivity_times_mean_free_path_along_worst_axis_1e-16_ohm_m2": 37.9, "spin_polarisation_of_current_percent": -59}, "ground_state": {"method": "r²SCAN", "program": "dft", "energy_above_hull_meV_per_atom": 52, "magnetic_order": "ferromagnetic"}, "notes_on_the_results": {"notes": ["The plasma frequency is 1.57 eV in the ab plane and 1.59 along c, with a root mean square of 1.57.", "The resistivity times λ is 37.9 × 10⁻¹⁶ Ω m² in the ab plane and 30.3 along c, with a harmonic mean of 35.0.", "The mean plasma frequency is 0.71 eV for the majority spin and 1.41 eV for the minority spin, which add in squares. In these sums the two spins have 0.22 and 0.49 states per eV and atom, with root-mean-square velocities of 1.31 and 1.75 × 10⁵ m/s. With one relaxation time, the current's spin polarisation is 59%, in favour of the minority spin.", "The remaining notes are on the crystal's structure and ground state.", "DFT often gives a metal weak moments that the real one lacks, so this one's may not be real."]}, "run_times": {"this_property": ["r²SCAN single point with band energies, 5 runs (8 atoms, 600 k-points, spin-polarised): from 15 s (bands at 50 k-points) to 39 s (bands at 320 k-points) on 16 vCPUs (AMD EPYC), summing to 2.4 min.", "BoltzTraP2, band interpolation and Boltzmann transport, 3 runs (8 atoms, 6 bands): from 3 s (50 irreducible k-points) to 4 s (301 irreducible k-points) on 4 vCPUs (AMD EPYC), summing to 10 s.", "Together these used 40 vCPU-minutes."]}}